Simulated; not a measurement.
{"formula": "Y7Ru2Te2", "space_group": "Imm2", "property": "plasma frequency and Fermi velocity", "method": {"name": "r²SCAN", "program": "The DFT code and BoltzTraP2 26.3.1", "known_error": "In our tests on 28 metals, its plasma frequencies missed the measured ones by 13% in the median and were mostly too high, most of all in the magnets Fe and FeSn, at 1.7 and 2.6 times the measured."}, "notes": ["BoltzTraP2 interpolated the bands from 315 irreducible k-points. The sums over the Fermi surface are at 300 K, without spin–orbit coupling. The plasma frequency is Drude's, unscreened. All electrons are taken to have one mean free path λ, which isn't calculated. Correlations that make electrons heavier are left out.", "These are the figures of the magnetic order that is given, and can change much with that order.", "The remaining notes are on the crystal's structure and ground state.", "r²SCAN can give a metal moments that are too large, or that the real one lacks, and can choose the wrong order."], "values": {"plasma_frequency_eV": 1.51, "rms_fermi_velocity_1e5_m_per_s": 2.15, "resistivity_times_mean_free_path_1e-16_ohm_m2": 51.4, "lowest_plasma_frequency_eV": 1.08, "highest_plasma_frequency_eV": 1.79, "resistivity_times_mean_free_path_along_best_axis_1e-16_ohm_m2": 40.5, "resistivity_times_mean_free_path_along_worst_axis_1e-16_ohm_m2": 84.6, "spin_polarisation_of_current_percent": -22}, "structure": {"cell": {"a": 3.98, "b": 15.972, "c": 9.331}, "sites": [["Y", "2a", 0, 0, 0], ["Y", "4d", 0, 0.1334, 0.4117], ["Y", "4d", 0, 0.3155, 0.621], ["Y", "4d", 0, 0.3493, 0.2565], ["Ru", "4d", 0, 0.2407, 0.9274], ["Te", "2a", 0, 0, 0.6627], ["Te", "2b", 0, 0.5, 0.7593]], "relaxed_in": "r²SCAN", "starting_structure": "a calculated one from the Open Quantum Materials Database"}, "ground_state": {"method": "r²SCAN", "program": "dft", "energy_above_hull_meV_per_atom": 2, "magnetic_order": "ferromagnetic"}, "notes_on_the_results": {"notes": ["The plasma frequency is 1.79 eV along c, 1.56 along a and 1.08 along b, with a root mean square of 1.51.", "The resistivity times λ is 40.5 × 10⁻¹⁶ Ω m² along c, 45.7 along a and 84.6 along b, with a harmonic mean of 51.4.", "The mean plasma frequency is 0.94 eV for the majority spin and 1.18 eV for the minority spin, which add in squares. In these sums the two spins have 0.22 and 0.28 states per eV and atom, with root-mean-square velocities of 2.04 and 2.24 × 10⁵ m/s. With one relaxation time, the current's spin polarisation is 22%, in favour of the minority spin."]}, "run_times": {"this_property": ["r²SCAN single point with band energies, 5 runs (11 atoms, 640 k-points, spin-polarised): from 67 s (bands at 60 k-points) to 2.2 min (bands at 320 k-points) on 16 vCPUs (AMD EPYC), summing to 9.6 min.", "BoltzTraP2, band interpolation and Boltzmann transport, 3 runs (11 atoms): from 4 s (15 bands, 60 irreducible k-points) to 4 s (16 bands, 315 irreducible k-points) on 4 vCPUs (Intel Xeon), summing to 12 s.", "Together these used 2.6 vCPU-hours."]}}